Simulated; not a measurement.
{"formula": "Y4Zn2In5", "space_group": "P2/m", "property": "electric field gradients and quadrupole couplings", "method": {"name": "r²SCAN", "program": "dft", "known_error": "In our tests on 74 crystals, 83 quadrupole couplings of various elements lay typically 10% from the measured ones, and within 25% four times in five, though small ones can be far off."}, "notes": ["The gradients are for atoms at rest. Vzz is the tensor's principal value of largest size. A coupling is the size of eQVzz/h, for the isotope's tabulated quadrupole moment Q (Stone, IAEA, INDC(NDS)-0833, 2021). A site's number counts its element's sites in the structure's order.", "Spin–orbit coupling is left out, which can move the gradients at and beside In. In our tests it moved some heavy elements' by next to nothing, and Bi's in Bi₂Se₃ by over half."], "caution": "Some of these results are doubtful; see the notes after them.", "structure": {"cell": {"a": 7.645, "b": 3.697, "c": 9.573, "beta": 94.51}, "sites": [["Y", "2m", 0.2532, 0, 0.5668], ["Y", "2m", 0.3157, 0, 0.1319], ["Zn", "2n", 0.4338, 0.5, 0.3731], ["In", "1b", 0, 0.5, 0], ["In", "2n", 0.056, 0.5, 0.3183], ["In", "2n", 0.3336, 0.5, 0.8462]], "relaxed_in": "r²SCAN", "starting_structure": "a calculated one from the Alexandria database"}, "values": {"sites": {"Y1": {"Vzz_1e21_V_per_m2": 3.46, "asymmetry": 0.52}, "Y2": {"Vzz_1e21_V_per_m2": 1.86, "asymmetry": 0.01}, "Zn": {"Vzz_1e21_V_per_m2": -2.73, "asymmetry": 0.3, "isotope": "67Zn", "quadrupole_coupling_size_MHz": 8.06, "highest_NQR_line_MHz": 2.38}, "In1": {"Vzz_1e21_V_per_m2": -15.8, "asymmetry": 0.4, "Vzz_axis": "at 54° to its shortest bond (to In)", "isotope": "115In", "quadrupole_coupling_size_MHz": 295, "highest_NQR_line_MHz": 48.6}, "In2": {"Vzz_1e21_V_per_m2": -7.2, "asymmetry": 0.26, "Vzz_axis": "at 28° to its shortest bond (to Zn)", "isotope": "115In", "quadrupole_coupling_size_MHz": 134, "highest_NQR_line_MHz": 22.3}, "In3": {"Vzz_1e21_V_per_m2": -7.35, "asymmetry": 0.24, "Vzz_axis": "at 31° to its shortest bond (to Zn)", "isotope": "115In", "quadrupole_coupling_size_MHz": 137, "highest_NQR_line_MHz": 22.8}}}, "ground_state": {"method": "r²SCAN", "program": "dft", "energy_above_hull_meV_per_atom": 89, "magnetic_order": "none"}, "notes_on_the_results": {"notes": ["By Löwdin's projections, In1's p orbital along the axis of Vzz holds 0.87 electrons, and the two across it 0.65 each on average; In2's p orbital along the axis of Vzz holds 0.89 electrons, and the two across it 0.74 each on average; In3's p orbital along the axis of Vzz holds 0.89 electrons, and the two across it 0.74 each on average. These counts move charge from anions to cations, so they compare only between sites with like neighbours, and to about 0.03 electron. In our tests such counts followed large changes of a gradient, but not always those of about 10%.", "At Y1, Y2 and Zn, a coarser mesh of k-points may change the gradient by up to a quarter, or by 0.04 × 10²¹ V/m² where it is small."]}, "run_times": {"this_property": ["r²SCAN single point with electric field gradients, 2 runs (11 atoms): 11 s (320 k-points) and 13 s (720 k-points) on 16 vCPUs (AMD EPYC).", "r²SCAN single point (11 atoms, 320 k-points): 13 s on 16 vCPUs (AMD EPYC).", "Together these used 9.9 vCPU-minutes."]}}